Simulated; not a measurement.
{"formula": "K3In3SnS8", "space_group": "R-3m", "property": "relaxed structure and formation energy", "method": {"name": "r²SCAN+rVV10", "program": "dft"}, "notes": ["A learned potential took the relaxation's first steps, and DFT finished it. No distortion of lower symmetry was looked for, except any that an order of spins or orbitals brings, so the crystal may be unstable against one.", "The values with spin–orbit coupling rest on a further run, with no atom moved. All the others leave it out.", "The hull is built from a list of measured and predicted phases of these elements, in the same method. Most of those were relaxed by a learned potential and then loosely by DFT, which in a few left the potential's cell as it was.", "A label such as S1 counts that element's sites, in the structure's order.", "The formation energy is relative to bcc K, fcc In, grey Sn and orthorhombic S₈.", "Our list of phases has no other structure of this formula, so none was compared.", "The gap in r²SCAN+rVV10 is typically 20 to 30% too narrow, by our tests."], "structure": {"cell": {"a": 7.618, "c": 22.252}, "sites": [["K", "9d", 0.5, 0, 0.5], ["In", "9e", 0.5, 0, 0], ["Sn", "3a", 0, 0, 0], ["S", "6c", 0, 0, 0.2686], ["S", "18h", 0.1635, 0.8365, 0.0646]], "relaxed_in": "r²SCAN+rVV10", "before_relaxation": {"source": "a calculated one from the Alexandria database", "space_group": "R-3m", "cell": {"a": 7.72, "c": 22.583}, "sites": [["K", "9d", 0.5, 0, 0.5], ["In", "9e", 0.5, 0, 0], ["Sn", "3a", 0, 0, 0], ["S", "6c", 0, 0, 0.2691], ["S", "18h", 0.1631, 0.8369, 0.064]]}}, "values": {"formation_energy_eV_per_atom": -1.042, "energy_above_hull_meV_per_atom": 6, "cohesive_energy_eV_per_atom": 3.63, "band_gap_eV": 1.74, "gap_is_direct": false, "least_direct_gap_eV": 1.9, "density_g_per_cm3": 3.73, "volume_Å3_per_atom": 24.85, "magnetic_order": "none", "formation_energy_with_spin_orbit_eV_per_atom": -1.04, "band_gap_with_spin_orbit_eV": 1.74, "least_direct_gap_with_spin_orbit_eV": 1.88, "dimensions_of_bonding": 3, "is_polar": false, "nearest_neighbours_Å": {"Sn–S": 2.59, "In–S": 2.63, "K–S": 3.15}, "neighbours": {"K": "6 S (4 at 3.15 and 2 at 3.16 Å)", "In": "6 S (2 at 2.63 and 4 at 2.64 Å) [InS₆ octahedron, angles 86 to 94°]", "Sn": "6 S at 2.59 Å [SnS₆ octahedron]", "S1": "3 In at 2.63 Å and 3 K at 3.16 Å", "S2": "1 Sn at 2.59 Å, 2 In at 2.64 Å and 2 K at 3.15 Å"}, "shortest_distances_of_other_pairs_Å": {"K–K": 3.81, "In–In": 3.81, "In–Sn": 3.81}, "lowest_mixture_of_other_formulas": [{"formula": "KInS2", "space_group": "C2/c", "share_of_atoms": 0.533, "formation_energy_eV_per_atom": -1.162, "structure_is_from": "the Materials Project"}, {"formula": "KInSnS4", "space_group": "P2_1/m", "share_of_atoms": 0.467, "formation_energy_eV_per_atom": -0.918, "structure_is_from": "our own calculations"}], "energy_above_that_mixture_meV_per_atom": 6}, "notes_on_the_results": {"notes": ["Through its 6 S, In shares edges with 4 In and 2 Sn. Through its 6 S, Sn shares edges with 6 In. That count leaves out K.", "No moments survive from a start with parallel spins.", "The band gap is indirect, from a point near k = (0.33, 0, 0.58) to Γ. The least direct gap lies at Γ. Here k is in the reciprocal axes of the conventional cell."], "on_the_method": {"known_error": "On compounds with a large volume per atom in our tests, it missed measured formation enthalpies by 0.06 eV per atom and volumes by 1.7% on average. Its competing phases and elements may have used any of our builds. Put on one zero, their energies agreed within 0.13 meV per atom in nine of ten, but about one magnetic run in fifty ended in another state."}}, "run_times": {"relaxation_and_ground_state": ["The learned potential PET-MAD, first guess at the structure, which DFT may not use (15 atoms): 11 s on 4 vCPUs (Intel Xeon).", "r²SCAN+rVV10 single point, 3 runs (15 atoms): from 8 s (16 k-points) to 17 s (100 k-points) on 4 vCPUs (Intel Xeon), summing to 35 s.", "r²SCAN+rVV10 relaxation (15 atoms, 25 k-points, 5 steps): 18 s on 4 vCPUs (Intel Xeon).", "r²SCAN+rVV10 single point with band energies (15 atoms, 25 k-points, bands at 40 k-points): 12 s on 16 vCPUs (Intel Xeon).", "r²SCAN+rVV10 single point with band energies (15 atoms, 25 k-points, bands at 14 k-points): 12 s on 4 vCPUs (Intel Xeon).", "r²SCAN+rVV10+SOC single point with band energies (15 atoms, 16 k-points, bands at 10 k-points): 16 s on 16 vCPUs (Intel Xeon).", "Together these used 13 vCPU-minutes."]}}